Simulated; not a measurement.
{"formula": "GdAsS", "space_group": "Pnma", "property": "magnetic ground state among collinear orders", "method": {"name": "r²SCAN", "program": "dft", "known_error": "On compounds whose moments are Gd's in our tests, it told rightly whether a magnet has a net moment or is an antiferromagnet in 74 of 88, and gave a net moment to 14 of the 68 antiferromagnets. Its competing phases and elements may have used one too. Put on one zero, their energies agreed within 0.13 meV per atom in nine of ten, but about one magnetic run in fifty ended in another state."}, "notes": ["The moments are spins alone, and a site's is that within a sphere whose radius is about 0.4 of its atom's shortest bond.", "r²SCAN can choose the wrong magnetic order in a metal."], "caution": "Some of these results are doubtful; see the notes after them.", "structure": {"cell": {"a": 17.126, "b": 3.844, "c": 3.894}, "sites": [["Gd", "4c", 0.1459, 0.25, 0.2344], ["As", "4c", 0.0018, 0.25, 0.7114], ["S", "4c", 0.3134, 0.25, 0.2371]], "relaxed_in": "r²SCAN", "starting_structure": "a calculated one from the Materials Project"}, "values": {"magnetic_order": "antiferromagnetic", "kind_of_order_is_decided_in_this_method": true, "net_moment_μB_per_formula_unit": 0.0, "site_moments_μB": {"Gd": [6.99, -6.99]}, "list_of_orders": [{"order": "the ground state's order (spins opposed in none of the Gd–Gd pairs at 3.84 Å, all at 3.89 Å, half at 4.50 Å, all at 5.47 Å and none at 5.66 Å)", "energy_meV_per_magnetic_atom": -5.5}, {"order": "spins opposed in none of the Gd–Gd pairs at 3.84 Å, none at 3.89 Å, none at 4.50 Å, none at 5.47 Å and all at 5.66 Å", "energy_meV_per_magnetic_atom": -4.7}, {"order": "spins opposed in none of the Gd–Gd pairs at 3.84 Å, none at 3.89 Å, all at 4.50 Å, none at 5.47 Å and all at 5.66 Å", "energy_meV_per_magnetic_atom": -4.6}, {"order": "spins opposed in all of the Gd–Gd pairs at 3.84 Å, none at 3.89 Å, half at 4.50 Å, all at 5.47 Å and half at 5.66 Å", "energy_meV_per_magnetic_atom": -4.5}, {"order": "parallel spins", "energy_meV_per_magnetic_atom": 0}]}, "ground_state": {"method": "r²SCAN", "program": "dft", "energy_above_hull_meV_per_atom": 0}, "notes_on_the_results": {"notes": ["By their coarse meshes of k-points, the list's energies can be several meV off.", "Spins are parallel out to 3.84 Å, and opposed in all of the Gd–Gd pairs at 3.89 Å and in half at 4.49 Å. The pairs that S bridges at over 140° are Gd–S–Gd at 5.47 Å (151°), all opposed.", "This is the lowest state found from nine collinear starts. The list's distances and energies, per Gd, are from rougher runs with fewer k-points, on the structure relaxed from parallel spins. With the two compared states relaxed and with the full k-points, this state lies 5.7 meV per Gd below parallel spins. In rougher runs, whose k-points may differ, another magnetic order has nearly the lowest one's energy, and a gap in r²SCAN that is about 0.6 eV wider. The list leaves out further states, from −4.2 up.", "The ground state's bands, in r²SCAN, touch or overlap only slightly, and that functional can close a real gap."]}}